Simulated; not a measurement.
{"fragment": "H", "formula": "H", "covered_by": "I*, 8 in the cell, or 5.9 a nm²", "face": "Mo₃Si(110)", "about": "Part of a network of reactions for the thermal atomic layer deposition of Mo3Si on itself. The slab was cut from the crystal at rev-vdW-DF2's lattice (a = 4.891 Å), and is 6.7 Å thick, with its lowest 44% of atoms held and Si outermost. In rev-vdW-DF2 it had the lowest surface energy of 15 endings of 5 low-index faces that aren't polar, each in its smallest cell, at chemical potentials midway between those of the film's equilibria with its two neighbouring solids. In rev-vdW-DF2's tests of this slab with Cl, CO and an adatom, a finer k-mesh than the energies' moved an energy of adsorption by up to 0.008 eV (0.5%), a wider cell (where the site was the same) by 0.005 eV (0.3%), and more held layers by 0.05 eV (3.1%), where the percentages are of those energies' mean size.", "method": "Plane-wave PAW DFT in our DFT code. rev-vdW-DF2 made the structures and vibrations, from starts that learned potentials proposed, and r²SCAN+rVV10, optB88-vdW and RPBE are single points on those structures. optB88-vdW is close kin to rev-vdW-DF2, so their agreement shows little. RPBE has no dispersion, so it binds large fragments too weakly, to the slab and to each other. A star marks what is adsorbed. Energies are electronic, with no zero-point energy unless they say so. PET-MAD ran with D3 dispersion. The slab is Mo48Si24, with its lowest 32 atoms held, in a cell of 1.35 nm² by 22.5 Å, with a dipole correction. Its k-mesh is 2×2 shifted for structures and 3×3 shifted for energies, which are extrapolated from a Gaussian smearing of 0.2 eV. Each energy had a search for lower electronic states. rev-vdW-DF2's also tested for a magnet, and the other methods have spin only where it found one. In a bond or a structure the slab's atoms are marked (s) and the layer's (l), and z is from the slab's highest atom under the layer alone. Atoms count as bonded within 1.22 times the sum of their covalent radii plus 0.1 Å, and hollows of different stacking aren't told apart. Wavenumbers are with the slab held still, so by the reduced mass the stretch of a bond to one of its atoms is too low, by up to about half where that atom is much the lighter. The layer is held still too, so the stretch of a heavy atom's bond to one of its light atoms can be several times too low. The layer's copies are spectators, and whatever the equation names is added to them. Every structure has that same count, which stay whole on the slab but are arranged anew, and its energy is taken against the layer alone, as its own search arranged it, which needn't be the lowest way. What is added can squeeze the spectators into the rest of a small cell, which can cost more than on a wide face at this coverage. Only a metal atom that is added, bare or in a complex, may bond to spectators, and not if one of its ligands is their like. Any other bond to one counts as another species, and so as another step. Whether such a layer would form, or last at a process's temperature, isn't tested here.", "the_layer_alone_in_rev-vdW-DF2": {"copies_by_their_bonds": {"I to 1 Mo and 1 Si": 8}}, "known_errors": ["Against 9 binding energies of H, O and small molecules on Ru, Rh and Ir, derived from measurements, the mean absolute error was 0.33 eV (29% of the mean size) in rev-vdW-DF2, 0.49 (43%) in r²SCAN+rVV10, 0.33 (29%) in optB88-vdW and 0.29 (25%) in RPBE. In rev-vdW-DF2, all of them were too strong. RPBE's error is mostly that of NH₃ and two alkanes, which it binds too weakly or not at all. In rev-vdW-DF2, 7 differences between them of over 0.2 eV (0.61 on average) were 25% off, and 100% had the right sign. So rev-vdW-DF2 missed our pass mark (0.2 eV and 25%, with differences under 50% off and 85% right in sign). Trends between faces are barely tested. No measured case had a halogen, a precursor or a large ligand, or was on Mo or a compound.", "That check is of clean faces. Among spectators only two values were checked, water's binding among O on Ru and CO's barrier to burning among O on Rh (with 0.44 of a layer, against the measured 0.5), and the mean absolute error was 0.18 eV (20% of the mean size) in rev-vdW-DF2, 0.33 (37%) in r²SCAN+rVV10, 0.18 (21%) in optB88-vdW and 0.27 (30%) in RPBE. These are too few for a pass.", "A lower arrangement may exist. A fragment that is no step's reactant has seldom had such a start.", "Of 161 random states and tops on covered faces, a search twice as long from another seed found one lower by over 0.1 eV for 29 (18%), by 1.12 eV at most, and only a higher one for 25. It found one for 1 of the 2 that had none.", "In 14 random cases with no spin in the narrower cells, VASP's r²SCAN+rVV10 gave the saddles' heights over their two ends within 0.008 eV of this program's on average (1.0% of their mean size), and 0.04 eV at worst."], "search": "The learned potential PET-MAD relaxed 64 starts, and then 32 changes to the lowest. Some were set aside, as it bonded to a spectator (8 starts). Another learned potential relaxed the lowest again. DFT relaxed 6 of the proposed structures.", "reaction": "0.5 H2(g) → H*", "its_energy_eV": {"covered": {"rev-vdW-DF2": -0.05, "r²SCAN+rVV10": -0.08, "optB88-vdW": 0.02, "RPBE": 0.12, "range": "0.20 eV, of values near zero (0.10 eV without RPBE)", "signs": "differ, but only by RPBE's"}, "clean": {"rev-vdW-DF2": -0.09, "r²SCAN+rVV10": -0.14, "optB88-vdW": -0.02, "RPBE": 0.07}}, "rise_from_the_clean_face_eV": {"rev-vdW-DF2": 0.04, "r²SCAN+rVV10": 0.06, "optB88-vdW": 0.05, "RPBE": 0.06, "range": "0.02 eV, of values near zero (0.02 eV without RPBE)", "signs": "agree"}, "in_rev-vdW-DF2": {"bonded": "H to 3 Mo", "bonded_on_the_clean_face": "H to 3 Mo", "bonds_to_the_slab_Å": {"H1–Mo(s)": [1.91, 1.91, 1.93]}, "bader_charge_e": -0.36, "work_function_eV": {"the_layer_alone": 4.83, "with_it": 4.83}, "wavenumbers_cm-1": "900 948 1309", "to_the_nearest_spectators_Å": ["H1–I(l) 2.89", "H1–I(l) 3.60", "H1–I(l) 4.71"], "structure_Å": "H1 0.00 0.00 -0.22; Mo(s) -0.70 1.18 -1.56; Mo(s) 1.33 -0.27 -1.57; Mo(s) -1.09 -1.56 -0.55; I(l) -1.52 -0.53 2.18; I(l) 2.57 0.96 2.11; I(l) -1.37 3.83 2.15"}, "run_times": ["a search for a fragment's layers with the learned potential PET-MAD (84 atoms): 1,198 s on 16 vCPUs (AMD EPYC).", "anneals by molecular dynamics, and relaxations with a learned potential, and not DFT (80 atoms): 90 s on one shared H100.", "relaxations with a learned potential, and not DFT, 2 runs (80 to 81 atoms): 1 to 2 s each on one shared H100.", "rev-vdW-DF2 relaxation of a slab in our DFT code, 9 runs (80 to 81 atoms): 72 to 488 s each on 16 vCPUs (AMD EPYC, Intel Xeon).", "rev-vdW-DF2 single point on a slab in our DFT code, with a search for lower electronic states, 3 runs (80 to 81 atoms): 39 to 391 s each on 16 vCPUs (AMD EPYC, Intel Xeon).", "a search for a fragment's poses with the learned potential PET-MAD (73 atoms): 51 s on 16 vCPUs (AMD EPYC).", "a search for a fragment's poses among spectators with the learned potential PET-MAD (81 atoms): 166 s on 16 vCPUs (AMD EPYC).", "r²SCAN+rVV10 single point on a slab in our DFT code, with a search for lower electronic states, 2 runs (80 to 81 atoms): 145 to 170 s each on 16 vCPUs (AMD EPYC).", "optB88-vdW single point on a slab in our DFT code, with a search for lower electronic states, 2 runs (80 to 81 atoms): 52 to 84 s each on 16 vCPUs (AMD EPYC).", "RPBE single point on a slab in our DFT code, with a search for lower electronic states, 2 runs (80 to 81 atoms): 45 to 51 s each on 16 vCPUs (AMD EPYC).", "rev-vdW-DF2 force constants of an adsorbate by finite differences in our DFT code (81 atoms): 97 s on 16 vCPUs (AMD EPYC)."]}